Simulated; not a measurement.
{"formula": "KNi2(SeO4)2(OH)·H2O", "space_group": "Cm", "property": "magnetic ground state among collinear orders", "method": {"name": "r²SCAN+U (U = 2.4 eV on Ni)", "program": "dft", "known_error": "On oxides and halides with a U in our tests, it told rightly whether a magnet has a net moment or is an antiferromagnet in 158 of 184, missed measured ordered moments by 0.3 μB on average, and gave an order to 10 of 11 that really have none. Its competing phases and elements may have used any of our builds. Put on one zero, their energies agreed within 0.13 meV per atom in nine of ten, but about one magnetic run in fifty ended in another state."}, "notes": ["The moments are spins alone, and a site's is that within a sphere whose radius is about 0.4 of its atom's shortest bond.", "In our tests on oxides of divalent Mn or Ni, the gap in r²SCAN with a U was mostly too narrow, by up to 1.8 eV."], "caution": "Some of these results are doubtful; see the notes after them.", "values": {"magnetic_order": "antiferromagnetic", "kind_of_order_is_decided_in_this_method": true, "net_moment_μB_per_formula_unit": 0.0, "site_moments_μB": {"Ni": [1.71, -1.71]}, "list_of_orders": [{"order": "spins opposed in none of the Ni–Ni pairs at 3.14 Å, none at 3.23 Å, all at 4.50 Å and all at 7.20 Å", "energy_meV_per_magnetic_atom": -1.4}, {"order": "spins opposed in none of the Ni–Ni pairs at 3.14 Å, none at 3.23 Å, all at 4.50 Å and none at 7.20 Å", "energy_meV_per_magnetic_atom": -1.3}, {"order": "spins opposed in none of the Ni–Ni pairs at 3.14 Å, all at 3.23 Å, half at 4.50 Å and half at 7.20 Å", "energy_meV_per_magnetic_atom": -1.3}, {"order": "the ground state's order (spins opposed in all of the Ni–Ni pairs at 3.14 Å, all at 3.23 Å, none at 4.50 Å and all at 7.20 Å)", "energy_meV_per_magnetic_atom": -1.3}, {"order": "parallel spins", "energy_meV_per_magnetic_atom": 0}]}, "structure": {"cell": {"a": 9.002, "b": 6.368, "c": 7.7, "beta": 113.54}, "sites": [["K", "2a", 0.0001, 0, 0.0002], ["Ni", "4b", 0.2477, 0.2463, 0.5032], ["H", "2a", 0.1809, 0, 0.7145], ["H", "2a", 0.8142, 0, 0.2813], ["H", "2a", 0.9764, 0, 0.4847], ["Se", "2a", 0.4202, 0, 0.2211], ["Se", "2a", 0.5787, 0, 0.7808], ["O", "2a", 0.1494, 0, 0.5787], ["O", "2a", 0.302, 0, 0.9985], ["O", "2a", 0.3063, 0, 0.3501], ["O", "2a", 0.6932, 0, 0.6522], ["O", "2a", 0.6975, 0, 0.0037], ["O", "2a", 0.847, 0, 0.418], ["O", "4b", 0.0329, 0.2862, 0.2755], ["O", "4b", 0.4666, 0.2141, 0.7262]], "relaxed_in": "r²SCAN+U (U = 2.4 eV on Ni)", "starting_structure": "a calculated one from the Materials Project"}, "ground_state": {"method": "r²SCAN+U", "program": "dft", "energy_above_hull_meV_per_atom": 0}, "notes_on_the_results": {"notes": ["By their coarse meshes of k-points, the list's energies can be several meV off.", "Spins are opposed in all of the Ni–Ni pairs at 3.14 Å and in all at 3.23 Å.", "This is the lowest state found from 11 collinear starts. The list's distances and energies, per Ni, are from rougher runs with fewer k-points, on the structure relaxed from parallel spins. With the full k-points, and relaxed only where that promised a gain, this state lies 1.2 meV per Ni below parallel spins. Relaxing this order promised next to no gain, so its structure is the one to which the parallel start relaxed. The order that is lowest in the list has no final run to set against this one, so the pattern of the opposed spins is in doubt. The list leaves out further states, from −1.2 up."]}}